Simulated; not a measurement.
{"formula": "Mg4Te3S", "space_group": "Pmn2_1", "property": "electronic permittivity and Born charges", "method": {"name": "HSE06 perturbation theory, with the ions held, on the structure from r²SCAN+rVV10", "program": "dft", "known_error": "In our tests of HSE06 on 19 crystals without moments, the electronic permittivity was typically 2% from the measured one, and at worst 35% too low."}, "notes": ["Those differ slightly, which adds to the error of any difference between the runs, and can by itself fail a check.", "The indices and the reflectance, at normal incidence, hold well below the gap and above the vibrations, and the polarisability is by Clausius and Mossotti's relation. A single permittivity is a mean over directions, and the single index and the reflectance follow from the mean electronic permittivity. The principal indices are listed lowest first, and the birefringence is their spread.", "Tensors have x along a and y in the plane of a and b, and a Born tensor is that of the atom at its site's listed position, with a row for each direction of the field. An element's sites are numbered in the structure's order.", "The structure's stability wasn't tested in HSE06.", "The values leave out spin–orbit coupling.", "The remaining notes are on the crystal's structure and ground state.", "The gap in r²SCAN+rVV10 is typically 20 to 30% too narrow, by our tests.", "With spin–orbit coupling a gap in r²SCAN+rVV10 is usually too narrow, so it needn't be nearer the real one than the gap without."], "caution": "Some of these results are doubtful; see the notes after them.", "values": {"electronic_permittivity": 4.73, "refractive_index": 2.18, "principal_refractive_indices": [2.162, 2.17, 2.196], "birefringence": 0.034, "reflectance_below_the_gap": 0.137, "electronic_polarisability_Å3_per_formula_unit": 32.1, "electronic_permittivity_tensor": [[4.67, 0, 0], [0, 4.71, 0], [0, 0, 4.82]], "born_charges_e": [{"site": "Mg1", "mean": 1.96, "tensor": [[1.9, 0, 0], [0, 1.93, 0.03], [0, 0.03, 2.06]]}, {"site": "Mg2", "mean": 1.92, "tensor": [[1.93, 0, 0], [0, 1.94, 0.01], [0, 0.01, 1.89]]}, {"site": "Mg3", "mean": 1.97, "tensor": [[1.93, 0.04, 0.03], [0.01, 1.92, -0.01], [0.02, -0.01, 2.07]]}, {"site": "Te1", "mean": -1.85, "tensor": [[-1.87, 0, 0], [0, -1.78, -0.1], [0, 0.01, -1.91]]}, {"site": "Te2", "mean": -1.86, "tensor": [[-1.78, -0.1, 0.07], [0.01, -1.85, -0.05], [-0.03, -0.01, -1.94]]}, {"site": "S", "mean": -2.25, "tensor": [[-2.24, 0, 0], [0, -2.23, 0.01], [0, 0.02, -2.29]]}]}, "structure": {"cell": {"a": 8.837, "b": 7.648, "c": 7.172}, "sites": [["Mg", "2a", 0, 0.1335, 0], ["Mg", "2a", 0, 0.8259, 0.4546], ["Mg", "4b", 0.2308, 0.6783, 0.0009], ["Te", "2a", 0, 0.1581, 0.6114], ["Te", "4b", 0.2481, 0.3301, 0.1127], ["S", "2a", 0, 0.8285, 0.1112]], "relaxed_in": "r²SCAN+rVV10", "starting_structure": "a calculated one from the Alexandria database"}, "ground_state": {"method": "r²SCAN+rVV10", "program": "dft", "energy_above_hull_meV_per_atom": 28, "magnetic_order": "none"}, "notes_on_the_results": {"notes": ["The field's k-mesh was a little too coarse. So HSE06's response is corrected by two thirds of the change that r²SCAN shows from that mesh to a converged one, since HSE06's electronic permittivity changed by about that share in our tests. Uncorrected, the mean electronic permittivity is 4.60.", "The remaining notes are on the crystal's structure and ground state.", "Learned potentials relaxed some other structures of this formula and put them higher, and DFT didn't calculate them, so one may still be lower."]}, "run_times": {"this_property": ["HSE06 single point (16 atoms, 8 k-points): 25 s on 16 vCPUs (AMD EPYC).", "HSE06 DFPT permittivity and Born charges with their ground state (16 atoms, 8 k-points): 20 min on 16 vCPUs (AMD EPYC).", "r²SCAN DFPT permittivity and Born charges with their ground state (16 atoms, 8 k-points): 4.6 min on 4 vCPUs (AMD EPYC).", "r²SCAN DFPT permittivity and Born charges with their ground state (16 atoms, 24 k-points, further k-points of its own for the field's response): 40 s on 16 vCPUs (AMD EPYC).", "Together these used 6.0 vCPU-hours."]}}